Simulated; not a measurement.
{"formula": "TiCo5Ga2", "space_group": "I4/mmm", "property": "optical response and colour of a metal", "method": {"name": "r²SCAN", "program": "dft", "known_error": "In our tests on 21 metals, its reflectance near 633 nm missed the measured one by 4 percentage points in the median, but by 19 to 28 in copper, TiN and AuAl₂, and in an earlier test by 38 in VN."}, "notes": ["The spectrum is that of independent particles, without local fields or spin–orbit coupling. The free electrons' damping isn't calculated, but taken as 0.1 eV. The transitions between bands are smeared by 0.1 eV, and their lifetimes, which would smooth peaks and dips, are left out.", "A reflectance is a flat surface's at normal incidence, and the colour is that of its mirror reflection in daylight. They and ε are means over polarisations. The film is free-standing and has that mean ε, and the sunlight is AM1.5G. The sphere is far smaller than the wavelength, and a value for a range is a mean over photon energy. The dip is the lowest clear local minimum from 390 to 750 nm, and its place is only rough.", "These are the figures of the magnetic order that is given, and can change much with that order. The plasma energy and colour can be far off if the moments are false.", "The lowest plasmon is taken as the first energy at which ε₁ rises through zero with an ε₂ under 2, or under 5 if that zero is sharp. The strongest peak of energy loss can lie far higher. Over 8 eV ε₁ often grazes zero, so the plasmon can be many eV wide, and another zero could have counted. Its energy hasn't been tested against measurement.", "The remaining notes are on the crystal's structure and ground state.", "r²SCAN puts the magnetic metals Cr, Fe and Co too low in energy beside many of their compounds, so one that has been made can seem unstable, most of all where that element is among its competing phases.", "r²SCAN can give a metal moments that are too large, or that the real one lacks, and can choose the wrong order."], "structure": {"cell": {"a": 4.091, "c": 11.455}, "sites": [["Ti", "2a", 0, 0, 0], ["Co", "2b", 0, 0, 0.5], ["Co", "8g", 0, 0.5, 0.1218], ["Ga", "4e", 0, 0, 0.2531]], "relaxed_in": "r²SCAN", "starting_structure": "a calculated one from the Alexandria database"}, "values": {"unscreened_plasma_energy_of_free_electrons_eV": 4.23, "least_unscreened_plasma_energy_over_polarisations_eV": 2.75, "polarisation_of_plasmon_and_onset": "across c", "lowest_plasmon_eV": 16.31, "interband_onset_eV": null, "reflectance_percent": {"450 nm": 52, "550 nm": 54, "633 nm": 52, "650 nm": 51}, "permittivity_at_633_nm": {"ε1": 6.7, "ε2": 24}, "dip_in_reflectance": {"wavelength_nm": 690, "reflectance_percent": 50}, "interband_ε2": {"0.5 eV": 33, "0.75 eV": 29, "1 eV": 37, "1.25 eV": 32, "1.5 eV": 31, "2 eV": 24, "3 eV": 22, "5 eV": 8.2}, "colour_CIELAB": {"L*": 78, "a*": -1, "b*": 1, "C*": 1}, "sunlight_absorbed_by_an_opaque_piece_percent": 43, "daylight_through_a_10_nm_film_percent": 19, "width_of_hyperbolic_range_eV": 0.0, "absorption_of_a_small_sphere_in_water_um2_per_um3": {"400 to 700 nm": 11, "700 to 1350 nm": 4.8}, "mean_interband_ε2_from_800_to_2500_nm": 33}, "ground_state": {"method": "r²SCAN", "program": "dft", "energy_above_hull_meV_per_atom": 97, "magnetic_order": "ferromagnetic"}, "notes_on_the_results": {"notes": ["The free electrons' plasma energy is 4.23 eV (4.8 across c and 2.7 along c). The plasmon is given for light polarised across c, where the crystal conducts best. That polarisation's ε₁ first rises through zero at 1.18 eV, but with an ε₂ of 30 that is too damped to count as a plasmon. The lowest zero that is sharp, or has little loss, is the plasmon at 16.31 eV.", "Up to 8 eV, the mean ε₂ of the transitions between bands has a local peak of 37 at 1.0 eV. For light polarised across c, the ε₂ of the transitions between bands is already over 1 at 0.3 eV, the lowest energy that is looked at, so no onset is given. A clear window, in which it stays under 1 just above the plasmon, is looked for only where the plasmon lies under 5 eV.", "At 633 nm, depending on the polarisation, it reflects 50% across c and 58% along c, a contrast of 8 points.", "The absorption of a small sphere of it in water has no strong, clear peak between 0.5 and 5 eV, but rises to 59 μm² per μm³ by 5 eV. The sphere's plasmon needs ε₁ near −3.5 and a small ε₂.", "From 0.37 eV to 1.18 eV, ε₁ is negative for one polarisation and positive for another, and that is the widest of several such stretches. But to count as hyperbolic it has to be larger in size than ε₂ in both, and no such range is 0.05 eV wide. Within that stretch it comes nearest at 0.55 eV, where ε is −44 + 48i across c and 26 + 28i along c."]}, "run_times": {"this_property": ["r²SCAN single point with independent-particle optics (8 atoms, 864 k-points, 129 bands, k·p interpolation between the k-points, spin-polarised): 9.3 min on 4 vCPUs (Intel Xeon)."]}}